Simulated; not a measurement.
{"formula": "C18H15Cl3CoN2", "space_group": "P-1", "property": "orbital make-up of the electronic states", "method": {"name": "r²SCAN+rVV10, with Löwdin's projections of the states", "program": "our DFT code", "known_error": "In our tests on 61 crystals, our DFT code and VASP agreed within 0.05 eV on a centre and 1 point on a share nine times in ten, but another choice of orbitals often changes a share by 10 to 60% of itself, and typically moves a centre by 0.1 eV, or by 0.3 for an early metal's d and 0.7 for a metal's p."}, "notes": ["Our DFT code projects the states on free atoms' orbitals, made orthogonal by Löwdin's method, and our own script averages over energy, so counts and shares are approximate.", "A shell's centre is the mean energy of the middle 80% of its filled states, over all its element's atoms, and its marks are the means around their 10% and 90% points. Its count includes its share of the bonds, so a formally empty shell has one too.", "Energies are from the valence-band top, and states are counted down to −12 eV. A shell may have gaps between its marks, so its centre is a mean and needn't be a level. Weight in a distant band can pull a mark far out, and the centre too.", "The shares of the highest filled and the lowest empty state are means over any states that are degenerate with them. Those within 0.3 eV can differ, since a flatter band nearby can outweigh that state.", "The rest of the states lies in shells that aren't named, such as most elements' outer s, or in no orbital, as between the atoms. Most metals' empty p shells aren't projected on, so their neighbours' counts and shares take in part of that weight.", "The remaining notes are on the crystal's structure and ground state.", "Without a U, the gap in r²SCAN+rVV10 of a compound with moments on an open d shell can be several times too narrow.", "r²SCAN+rVV10 can choose the wrong magnetic order, or give one to a crystal that really has none."], "caution": "Some of these results are doubtful; see the notes after them.", "structure": {"cell": {"a": 8.06, "b": 9.385, "c": 11.631, "alpha": 100.02, "beta": 94.71, "gamma": 106.3}, "sites": [["N", "2i", 0.0492, 0.2598, 0.0653], ["N", "2i", 0.3608, 0.5002, 0.2985], ["H", "2i", -0.0027, 0.3378, 0.0372], ["H", "2i", 0.0159, 0.1309, 0.7445], ["H", "2i", 0.0268, 0.1318, 0.5535], ["H", "2i", 0.0454, 0.4764, 0.3525], ["H", "2i", 0.11, 0.6972, 0.5266], ["H", "2i", 0.2531, -0.0229, 0.1739], ["H", "2i", 0.2725, 0.3463, 0.9948], ["H", "2i", 0.2691, 0.755, 0.8867], ["H", "2i", 0.2582, 0.5792, 0.6937], ["H", "2i", 0.3175, 0.1288, 0.7111], ["H", "2i", 0.329, 0.1342, 0.5167], ["H", "2i", 0.4156, 0.1643, 0.06], ["H", "2i", 0.4403, 0.9433, 0.7793], ["H", "2i", 0.4094, 0.7604, 0.5699], ["H", "2i", 0.4171, 0.4229, 0.7759], ["Co", "2i", 0.2617, 0.6486, 0.231], ["C", "2i", 0.0272, 0.0556, 0.1662], ["C", "2i", 0.0207, 0.3053, 0.4559], ["C", "2i", 0.0476, 0.8389, 0.8743], ["C", "2i", 0.0727, 0.0492, 0.7736], ["C", "2i", 0.0996, 0.2077, 0.5025], ["C", "2i", 0.1067, 0.4022, 0.3893], ["C", "2i", 0.1965, 0.0581, 0.1428], ["C", "2i", 0.2089, 0.2621, 0.0429], ["C", "2i", 0.2162, 0.837, 0.8544], ["C", "2i", 0.2384, 0.0479, 0.7557], ["C", "2i", 0.2654, 0.2088, 0.4826], ["C", "2i", 0.2764, 0.4049, 0.3666], ["C", "2i", 0.2868, 0.1607, 0.0815], ["C", "2i", 0.3094, 0.9414, 0.7958], ["C", "2i", 0.3576, 0.3074, 0.4147], ["C", "2i", 0.3895, 0.589, 0.6743], ["C", "2i", 0.4716, 0.6869, 0.6073], ["C", "2i", 0.4783, 0.4982, 0.7203], ["Cl", "2i", 0.0276, 0.4249, 0.835], ["Cl", "2i", 0.3323, 0.8622, 0.3677], ["Cl", "2i", 0.392, 0.675, 0.0699]], "relaxed_in": "r²SCAN+rVV10", "starting_structure": "a measured one from the Crystallography Open Database"}, "values": {"filled_shells": {"N 2p": {"electrons_per_atom": 3.3, "centre_eV": -6.38, "lower_mark_eV": -10.6, "upper_mark_eV": -2.6}, "H 1s": {"electrons_per_atom": 0.6, "centre_eV": -6.59, "lower_mark_eV": -10.0, "upper_mark_eV": -4.1}, "Co 3d": {"electrons_per_atom": 7.3, "centre_eV": -2.04, "lower_mark_eV": -4.3, "upper_mark_eV": 0.0}, "C 2p": {"electrons_per_atom": 2.7, "centre_eV": -5.58, "lower_mark_eV": -9.6, "upper_mark_eV": -2.0}, "Cl 3p": {"electrons_per_atom": 5.6, "centre_eV": -2.43, "lower_mark_eV": -4.0, "upper_mark_eV": -1.1}}, "shares_within_0.3_eV_of_the_valence_band_top_percent": {"Co 3d": 78, "Cl 3p": 18, "C 2p": 3, "the rest": 1}, "shares_within_0.3_eV_of_the_conduction_band_bottom_percent": {"C 2p": 79, "N 2p": 16, "Co 3d": 1, "Cl 3p": 1, "the rest": 3}, "shares_of_the_highest_filled_state_percent": {"Co 3d": 76, "Cl 3p": 19, "C 2p": 5, "the rest": 1}, "shares_of_the_lowest_empty_state_percent": {"C 2p": 80, "N 2p": 16, "Co 3d": 1, "the rest": 3}}, "ground_state": {"method": "r²SCAN+rVV10", "program": "our DFT code", "energy_above_hull_meV_per_atom": 171, "magnetic_order": "antiferromagnetic"}, "notes_on_the_results": {"notes": ["What a shell has below the lowest energy that is counted, as in the 2s bands of N, O and F, is left out, so its count can be short. That limit may run through a band here, so the marks and centres of N 2p and H 1s may depend on it.", "The remaining notes are on the crystal's structure and ground state.", "Its volume ends 7% smaller than in the measured structure from which it began. The calculation leaves out thermal and zero-point expansion."]}, "run_times": {"this_property": ["Our DFT code, r²SCAN+rVV10 single point with density of states (78 atoms, 36 k-points, 280-point k-mesh for the density of states, spin-polarised): 21 min on 16 vCPUs (Intel Xeon)."]}}